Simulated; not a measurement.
{"formula": "YAu4Al3", "space_group": "P4/mmm", "property": "plasma frequency and Fermi velocity", "method": {"name": "r²SCAN", "program": "The DFT code and BoltzTraP2 26.3.1", "known_error": "In our tests on 28 metals, its plasma frequencies missed the measured ones by 13% in the median and were mostly too high, most of all in the magnets Fe and FeSn, at 1.7 and 2.6 times the measured."}, "notes": ["BoltzTraP2 interpolated the bands from 2156 irreducible k-points. The sums over the Fermi surface are at 300 K, without spin–orbit coupling. The plasma frequency is Drude's, unscreened. All electrons are taken to have one mean free path λ, which isn't calculated. Correlations that make electrons heavier are left out."], "structure": {"cell": {"a": 4.372, "c": 8.044}, "sites": [["Y", "1a", 0, 0, 0], ["Au", "4i", 0, 0.5, 0.3167], ["Al", "1b", 0, 0, 0.5], ["Al", "2h", 0.5, 0.5, 0.1567]], "relaxed_in": "r²SCAN", "starting_structure": "a calculated one from the Alexandria database"}, "values": {"plasma_frequency_eV": 6.01, "rms_fermi_velocity_1e5_m_per_s": 7.71, "resistivity_times_mean_free_path_1e-16_ohm_m2": 11.8, "lowest_plasma_frequency_eV": 4.94, "highest_plasma_frequency_eV": 6.48, "resistivity_times_mean_free_path_along_best_axis_1e-16_ohm_m2": 10.7, "resistivity_times_mean_free_path_along_worst_axis_1e-16_ohm_m2": 14.8}, "ground_state": {"method": "r²SCAN", "program": "dft", "energy_above_hull_meV_per_atom": 105, "magnetic_order": "none"}, "notes_on_the_results": {"notes": ["The plasma frequency is 6.48 eV in the ab plane and 4.94 along c, with a root mean square of 6.01. On their own k-mesh, these sums have 0.45 states per eV and atom at the Fermi level.", "The resistivity times λ is 10.7 × 10⁻¹⁶ Ω m² in the ab plane and 14.8 along c, with a harmonic mean of 11.8."]}, "run_times": {"this_property": ["r²SCAN single point with band energies, 2 runs (8 atoms, 294 k-points): 15 s (bands at 60 k-points) and 17 s (bands at 140 k-points) on 4 vCPUs (Intel Xeon).", "r²SCAN single point with band energies, 8 runs (8 atoms, 294 k-points): from 7 s (bands at 320 k-points) to 18 s (bands at 816 k-points) on 16 vCPUs, summing to 90 s.", "BoltzTraP2, band interpolation and Boltzmann transport, 5 runs (8 atoms): from 13 s (5 bands, 60 irreducible k-points) to 74 s (6 bands, 2,156 irreducible k-points) on 4 vCPUs (AMD EPYC), summing to 2.6 min.", "Together these used 37 vCPU-minutes."]}}